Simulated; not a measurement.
{"formula": "Na3Cr(BO3)(PO4)", "space_group": "P2_1/m", "property": "magnetic ground state among collinear orders", "method": {"name": "r²SCAN+U (U = 1 eV on Cr)", "program": "dft", "known_error": "On oxides and halides with a U in our tests, it told rightly whether a magnet has a net moment or is an antiferromagnet in 158 of 184, missed measured ordered moments by 0.3 μB on average, and gave an order to 10 of 11 that really have none. Its competing phases and elements may have used any of our builds. Put on one zero, their energies agreed within 0.13 meV per atom in nine of ten, but about one magnetic run in fifty ended in another state."}, "notes": ["The moments are spins alone, and a site's is that within a sphere whose radius is about 0.4 of its atom's shortest bond.", "In our tests on oxides, the gap in r²SCAN with a U missed measured ones by 0.5 eV on average, and was about as often too wide as too narrow."], "caution": "Some of these results are doubtful; see the notes after them.", "structure": {"cell": {"a": 5.195, "b": 6.472, "c": 8.825, "beta": 91.57}, "sites": [["Na", "2e", 0.2379, 0.25, 0.0714], ["Na", "4f", 0.2494, 0.5044, 0.7433], ["Cr", "2e", 0.7781, 0.25, 0.6651], ["B", "2e", 0.7256, 0.25, 0.9325], ["P", "2e", 0.2818, 0.25, 0.4216], ["O", "2e", 0.1258, 0.25, 0.566], ["O", "2e", 0.5247, 0.25, 0.8236], ["O", "2e", 0.5731, 0.25, 0.464], ["O", "2e", 0.6956, 0.25, 0.082], ["O", "2e", 0.9626, 0.25, 0.8612], ["O", "4f", 0.2154, 0.0614, 0.3211]], "relaxed_in": "r²SCAN+U (U = 1 eV on Cr)", "starting_structure": "a calculated one from the Materials Project"}, "values": {"magnetic_order": "antiferromagnetic", "kind_of_order_is_decided_in_this_method": true, "net_moment_μB_per_formula_unit": 0.0, "site_moments_μB": {"Cr": [2.44, -2.44]}, "list_of_orders": [{"order": "the ground state's order (spins opposed in half of the Cr–Cr pairs at 4.96 Å and 1/4 at 5.19 Å)", "energy_meV_per_magnetic_atom": -1.1}, {"order": "spins opposed in half of the Cr–Cr pairs at 4.96 Å and 3/4 at 5.19 Å", "energy_meV_per_magnetic_atom": -1.1}, {"order": "spins opposed in all of the Cr–Cr pairs at 4.96 Å, half at 5.19 Å and all at 7.07 Å", "energy_meV_per_magnetic_atom": -0.6}, {"order": "spins opposed in all of the Cr–Cr pairs at 4.96 Å, half at 5.19 Å and none at 7.07 Å", "energy_meV_per_magnetic_atom": -0.6}, {"order": "parallel spins", "energy_meV_per_magnetic_atom": 0}]}, "ground_state": {"method": "r²SCAN+U", "program": "dft", "energy_above_hull_meV_per_atom": 17}, "notes_on_the_results": {"notes": ["By their coarse meshes of k-points, the list's energies can be several meV off.", "Spins are opposed in half of the Cr–Cr pairs at 4.96 Å and in 1/4 at 5.19 Å. The spins form alternating (012) layers, 3.6 Å apart.", "This is the lowest state found from 11 collinear starts. The list's distances and energies, per Cr, are from rougher runs with fewer k-points, on the structure relaxed from parallel spins. With the full k-points, and relaxed only where that promised a gain, this state lies 1.1 meV per Cr below parallel spins. Relaxing this order promised next to no gain, so its structure is the one to which the parallel start relaxed. The list leaves out further states, from −0.1 up."]}}